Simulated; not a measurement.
{"film": "amorphous InGaZnO₄ of low density (5.24 g/cm³)", "defect": "one H in an oxygen vacancy", "method": "Plane-wave PAW DFT in VASP 6.6.1, with the potentials In_d, Ga_d_GW, Zn, O and H, at 450 eV, in a periodic amorphous cell of about 72 metal atoms, made self-consistent at the one k-point (¼, ¼, ¼). Each run begins with a rough one in PBEsol, which in a charged cell gives a BRMIX warning, as it starts from neutral atoms. Every run is a single point at a structure that r²SCAN relaxed in our DFT code, in a cell that a learned potential had quenched. A defect's structure is a minimum from a search about one site. It needn't be the lowest there, nor its charge the stable one. The cell has one defect for about 100 O, and a uniform background cancels any charge. Its O are matched to the perfect film's by the least movement, which also names any vacant site, and a distance from the defect is from the nearest of that site and its H. r²SCAN and LAK are meta-GGAs, and HSE06 is a screened hybrid. A quadrupole coupling, as NMR sees it, is C_Q = eQV_zz/h, where V_zz is the largest principal value in size of the electric field gradient at the nucleus, with the atoms at rest and no spin. η is that tensor's asymmetry, from 0 to 1, and near 1 the sign of C_Q means little. Q is 2.85783 for ²H, −25.58 for ¹⁷O, 772 for ¹¹⁵In, 107 for ⁷¹Ga and 122 for ⁶⁷Zn, in mb (Pyykkö, Mol. Phys. 116, 1328, 2018), the last good to 8%. The cores are frozen, so their polarisation is left out. The atoms described are any H, any hydroxyl's O, the nearest metal to any H on metal and, where electrons are trapped, the nearby metal or pair of metals whose spheres gain most s electrons in r²SCAN. Beside an H, those must also match the metals that hold the electrons in our DFT code. If that leaves no O or no metal, the most changed one is added, which is that within 4 Å whose 1s level the defect moves most, up or down. In, Ga and Zn count as bonded to O within 2.65, 2.35 and 2.5 Å, and to H within 2.45, 2.2 and 2.25, and H to O within 1.3.", "film's_making": "The film is modelled by 8 cubic, periodic and stoichiometric cells of 168 atoms, with no surface and no hydrogen of their own. A learned potential cooled each from a melt, at 10 K/ps from 1,900 to 700 K, in a swollen box that it then released, which left it less dense, with wider voids. r²SCAN relaxed the cells to zero pressure, though a cube keeps a shear stress of about 1 GPa, and aged them: it put a vacancy (neutral, and +2) or a proton at each O, or a hydride beside each metal atom, relaxed, undid that and relaxed again, and kept any form that was over 0.04 eV lower with no O–O or metal–metal bond. A wider search can still find lower ones. A sputtered or ALD film isn't made so, and its structure may differ.", "known_errors": "Against PySCF's r²SCAN with all electrons in 11 small molecules, the gradients at In, Ga and Zn were on average 10 to 12% too small with the usual potentials, and 2 to 4% with semicore ones, which free the next s and p shells. With either they were about 4% too small at O, and 3% too large at H. In four cells of amorphous InGaZnO₄, semicore potentials raised In's by 10%, Ga's by 9% and Zn's by 4%. No value here is corrected for that. In five defects' cells with the usual potentials, a cutoff of 600 eV or four k-points moved an element's in r²SCAN by under 1% on average. No larger cell was tried, and no second code has repeated a film.", "lab_check": "Against seven measured couplings of Zn, Ga and O in crystalline oxides and hydroxides, r²SCAN's median miss was 20%, which misses our bar of 15%, LAK's 20% and HSE06's 18%. r²SCAN's were 20 to 26% too small at three Ga, 43% at the one Zn, and up to 17% too large at three O. With semicore potentials, which we tried afterwards, its median miss was 18%. We found none at In or H, or in a film.", "series": "Quadrupole couplings: single H atoms in oxygen vacancies in amorphous InGaZnO₄ of low density (5.24 g/cm³)", "cell": {"name": "cell 5, site 98", "atoms_with_no_defect": "In24 Ga24 Zn24 O96", "side_Å": 13.19, "film's_density_g/cm³": 5.24}, "charge": "+1", "hydrogen_is": "H on metal", "metals_about_the_vacant_site_in_the_perfect_film": "InGaZn", "atoms_within_4_Å_of_the_defect_or_described_below,_by_their_numbers_in_this_cell,_xyz_in_Å": "the vacant site: -0.26 0.03 -0.09; H 167: 0.00 0.00 0.00; Zn 48: -0.46 0.36 1.69; In 0: 0.78 0.58 -1.68; O 88: 0.22 2.53 -1.00; O 145: -1.25 -0.35 -2.63; O 121: -2.06 -2.00 -0.67; Ga 32: -2.68 -0.46 -1.44; O 141: 0.81 -2.72 0.36; O 128: -2.80 1.28 -0.79; O 98: -0.58 -1.49 2.47; O 134: 0.83 1.61 2.33; Zn 57: -2.02 -1.94 1.28; O 97: -2.09 1.32 2.15; O 154: 1.35 -1.82 -2.24; Zn 71: 0.84 2.94 0.93; O 158: 2.80 1.03 -1.42; In 20: -0.62 -2.53 -2.18; Ga 30: 1.08 -2.34 2.11; Ga 24: 2.20 -2.52 -0.73; In 21: -1.89 3.13 -0.57; O 126: 2.55 -1.31 2.61; O 164: -3.71 -0.92 1.59; O 166: 3.65 -1.53 -0.15; Zn 61: 1.96 0.46 3.43", "about_this_form": ["This form is a minimum in r²SCAN, but not in HSE06. Relaxing it in HSE06 in our DFT code led to another structure, with a move of 0.7 Å and a formation energy about 0.1 eV lower. All values here, HSE06's included, are at r²SCAN's structure."], "nuclei": [{"nucleus": "²H of atom 167", "is": "an H on metal", "neighbours_(and_how_many_O_each_metal_has)": "Zn at 1.79 Å (3 O), In at 1.94 Å (5 O); nearest O at 2.73 and 2.86 Å", "C_Q_MHz": {"r²SCAN": 0.055, "LAK": 0.057, "HSE06": 0.058}, "η": {"r²SCAN": 0.1, "LAK": 0.11, "HSE06": 0.09}}, {"nucleus": "¹⁷O of atom 145", "is": "the most changed O within 4 Å", "neighbours_(and_how_many_O_each_metal_has)": "Ga at 1.86 Å (4 O), In at 2.20 Å (5 O), In at 2.32 Å (5 O), In at 2.43 Å (5 O)", "from_the_defect_Å": 2.75, "in_the_perfect_film": "Ga at 1.86 Å (4 O), In at 2.19 Å (5 O), In at 2.33 Å (5 O), In at 2.36 Å (5 O)", "moved_from_there_Å": 0.25, "in_the_perfect_film_in_r²SCAN": {"C_Q_MHz": 2.29, "η": 0.76}, "C_Q_MHz": {"r²SCAN": 3.3, "LAK": -3.19, "HSE06": 3.39}, "η": {"r²SCAN": 0.98, "LAK": 0.98, "HSE06": 0.97}}, {"nucleus": "⁶⁷Zn of atom 48", "is": "the nearest metal to an H on metal", "neighbours": "O at 1.92, 1.95 and 2.01 Å; H at 1.79 Å; nearest metal Zn at 2.80 Å", "from_the_defect_Å": 1.79, "in_the_perfect_film": "O at 1.93, 1.95, 1.95 and 2.01 Å; nearest metal Zn at 2.85 Å", "moved_from_there_Å": 0.13, "in_the_perfect_film_in_r²SCAN": {"C_Q_MHz": 10.5, "η": 0.9}, "C_Q_MHz": {"r²SCAN": 17.1, "LAK": 17.2, "HSE06": 17.6}, "η": {"r²SCAN": 0.57, "LAK": 0.57, "HSE06": 0.6}}], "other_atoms_within_4_Å": {"columns": "the atom (and its neighbours), its distance from the defect in Å, C_Q in MHz in the perfect film in r²SCAN, the same here in r²SCAN, LAK and HSE06, and η here in r²SCAN", "rows": ["In 0 (5 O and 1 H, was 5 O) 1.94 -244 -185 -182 -194 0.47", "O 88 (In2Zn2) 2.70 -1.93 -1.71 -1.60 -1.77 0.53", "O 121 (In2GaZn) 2.78 4.12 3.32 3.11 3.43 0.49", "Ga 32 (4 O) 2.82 -14.4 29.9 29.9 30.7 0.37", "O 141 (Ga2) 2.86 5.04 4.98 4.65 5.13 0.49", "O 128 (InGa2) 2.91 5.80 5.31 4.98 5.54 0.69", "O 98 (GaZn3) 2.94 2.35 3.05 2.89 3.12 0.39", "O 134 (Zn3) 2.96 -3.08 -3.16 -2.89 3.28 0.99", "Zn 57 (4 O) 2.98 -19.7 -18.6 -18.9 -19.6 0.60", "O 97 (InGaZn) 3.17 4.74 5.14 4.74 5.36 0.36", "O 154 (In3Ga, was In2Ga) 3.19 3.40 2.58 2.36 2.75 0.30", "Zn 71 (4 O) 3.20 20.4 21.1 21.5 21.6 0.38", "O 158 (InGaZn) 3.31 -3.40 -3.97 -3.63 -4.20 0.50", "In 20 (5 O) 3.33 -155 -168 -166 -178 0.20", "Ga 30 (4 O) 3.33 12.1 13.5 13.5 14.1 0.60", "Ga 24 (4 O) 3.43 -14.7 -16.8 -16.7 -17.6 0.29", "In 21 (5 O) 3.53 -168 -137 -135 -144 0.82", "O 126 (InGaZn) 3.88 4.75 4.82 4.45 5.01 0.69", "O 164 (InGaZn) 3.96 3.77 3.80 3.49 4.01 0.71", "O 166 (InGa2) 3.96 5.79 5.91 5.46 6.15 0.32", "Zn 61 (4 O) 3.98 -13.0 -13.8 -14.0 -14.3 0.78"]}, "run_times": ["r²SCAN ground state, with core levels and field gradients, in VASP, 2 runs (168 atoms): 588 to 764 s each on 16 vCPUs (Intel Xeon).", "LAK ground state, with core levels and field gradients, in VASP (168 atoms): 884 s on 16 vCPUs (AMD EPYC).", "HSE06 ground state, with core levels and field gradients, in VASP (168 atoms): 3,516 s on 16 vCPUs (AMD EPYC)."]}